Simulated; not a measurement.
{"material": "amorphous Nb₀.₈Si₀.₂O₁.₇₅N₀.₄₄ on 4H-SiC", "family": "amorphous insulators on GaN and silicon carbide", "design": {"channel": "4H-SiC", "host": "Nb", "guest": "Si", "share": 0.2, "nitrogen": 0.2}, "what": "one periodic stack of amorphous Nb₀.₈Si₀.₂O₁.₇₅N₀.₄₄ and 4H-SiC(0001), with two interfaces", "formula": "Nb24C120H24N16O60Si126", "method": "Quenched from the melt with the learned potential PET-MAD, and partly relaxed in r²SCAN with the channel's inner planes held. The barriers use this stack's line-up, HSE06 edges for the channel, and dielectric-dependent PBE0 edges for the vibrating glass. The channel is two mirrored halves, whose backs are capped with hydrogen and face each other across a gap.", "check_against_measurements": {"summary": "Barriers for holes were compared with 18 photoemission values from three groups, mostly of simple oxides on GaN. A change of insulator within one group's values was 0.63 eV off, against 1.03 eV for predicting no change, but among the metal oxides alone it was hardly better than predicting no change. Barriers for electrons failed the same check (1.6 eV off, no better than no change), and oxynitrides, the interface's own dipole and the other properties are unchecked.", "properties": {"barrier for holes": {"bar": "missed, with an error in a change of 0.63 eV, where 0.5 was allowed and predicting no change gives 1.03", "least_change_taken_as_resolved": "0.65 eV"}}, "failed": {"barrier for electrons": "an error in a change of 1.63 eV, against a bar of 0.50 and 1.60 for predicting no change"}}, "known_limit": "Against 12 measured cases on GaN and SiC, ten of this method's conduction edges were within about 0.8 eV, as often high as low. MgO's was about 3 eV too low, and that of an oxide of Al and Ti 1.5 eV too high. So a change in the barrier for electrons between insulators was no better than predicting none.", "caveats": ["By our own rule, a cell is partly crystallised if its cations' strongest Bragg peak is over half a perfect crystal's. Glassy ones have 0.15 to 0.4 of it, and some lie between.", "The hybrid's gaps of these glasses can miss those of real films by about 2 eV either way. Silica's is 9.9 eV against a measured 8.9 (Afanas'ev and Stesmans, 2000), and MgO's barriers on GaN are 2.3 eV for holes and 0.1 for electrons, against a measured 1.2 and 2.8 (Supardan and colleagues, 2019)."], "quench_ps": 13.8, "partly_crystallised": false, "strongest_bragg_peak_of_the_cations": 0.325, "barriers_ev": {"electrons": 0.14, "holes": 0.748}, "r2scan_gap_at_one_k_point_ev": 2.134, "largest_force_left_ev_angstrom": 0.395, "structure_from_learned_potential": {"lattice_angstrom": [[9.228, 5.328, 0.0], [-9.228, 5.328, 0.0], [0.0, 0.0, 45.185]], "sites_fractional": [["Si", 0.9982, 0.5031, 0.6061], ["Si", 0.1699, 0.8435, 0.6093], ["Si", 0.9957, 0.0079, 0.6095], ["Si", 0.1723, 0.3382, 0.6058], ["Si", 0.3313, 0.6687, 0.6058], ["Si", 0.328, 0.164, 0.6065], ["Si", 0.4982, 0.5011, 0.6046], ["Si", 0.661, 0.8278, 0.6082], ["Si", 0.5045, 0.0028, 0.6057], ["Si", 0.6645, 0.3358, 0.6046], ["Si", 0.8293, 0.6679, 0.6067], ["Si", 0.8325, 0.1736, 0.6071], ["C", 0.1649, 0.6719, 0.5942], ["C", 0.3356, 0.0023, 0.5929], ["C", 0.1633, 0.1667, 0.5928], ["C", 0.3345, 0.505, 0.5916], ["C", 0.4992, 0.8335, 0.5924], ["C", 0.4953, 0.3323, 0.5927], ["C", 0.6652, 0.6672, 0.5917], ["C", 0.8278, 0.0014, 0.5949], ["C", 0.6671, 0.1701, 0.5917], ["C", 0.8325, 0.5037, 0.5918], ["C", 0.9991, 0.8387, 0.5955], ["C", 0.0025, 0.3367, 0.593], ["Si", 0.1662, 0.6681, 0.5513], ["Si", 0.3335, 0.0001, 0.551], ["Si", 0.1654, 0.1659, 0.551], ["Si", 0.3337, 0.5012, 0.5502], ["Si", 0.5002, 0.8332, 0.5508], ["Si", 0.499, 0.3328, 0.5506], ["Si", 0.6665, 0.667, 0.5504], ["Si", 0.8322, 0.0001, 0.5518], ["Si", 0.6668, 0.1669, 0.5504], ["Si", 0.8333, 0.5009, 0.5504], ["Si", 0.0001, 0.8348, 0.552], ["Si", 0.0004, 0.3336, 0.5509], ["C", 0.1667, 0.5, 0.537], ["C", 0.3333, 0.8333, 0.537], ["C", 0.1667, 1.0, 0.537], ["C", 0.3333, 0.3333, 0.537], ["C", 0.5, 0.6667, 0.537], ["C", 0.5, 0.1667, 0.537], ["C", 0.6667, 0.5, 0.537], ["C", 0.8333, 0.8333, 0.537], ["C", 0.6667, 1.0, 0.537], ["C", 0.8333, 0.3333, 0.537], ["C", 0.0, 0.6667, 0.537], ["C", 0.0, 0.1667, 0.537], ["Si", 0.1667, 0.5, 0.495], ["Si", 0.3333, 0.8333, 0.495], ["Si", 0.1667, 1.0, 0.495], ["Si", 0.3333, 0.3333, 0.495], ["Si", 0.5, 0.6667, 0.495], ["Si", 0.5, 0.1667, 0.495], ["Si", 0.6667, 0.5, 0.495], ["Si", 0.8333, 0.8333, 0.495], ["Si", 0.6667, 1.0, 0.495], ["Si", 0.8333, 0.3333, 0.495], ["Si", 0.0, 0.6667, 0.495], ["Si", 0.0, 0.1667, 0.495], ["C", 0.1667, 0.6667, 0.4811], ["C", 0.3333, 0.0, 0.4811], ["C", 0.1667, 0.1667, 0.4811], ["C", 0.3333, 0.5, 0.4811], ["C", 0.5, 0.8333, 0.4811], ["C", 0.5, 0.3333, 0.4811], ["C", 0.6667, 0.6667, 0.4811], ["C", 0.8333, 0.0, 0.4811], ["C", 0.6667, 0.1667, 0.4811], ["C", 0.8333, 0.5, 0.4811], ["C", 0.0, 0.8333, 0.4811], ["C", 0.0, 0.3333, 0.4811], ["Si", 0.1667, 0.6667, 0.4393], ["Si", 0.3333, 0.0, 0.4393], ["Si", 0.1667, 0.1667, 0.4393], ["Si", 0.3333, 0.5, 0.4393], ["Si", 0.5, 0.8333, 0.4393], ["Si", 0.5, 0.3333, 0.4393], ["Si", 0.6667, 0.6667, 0.4393], ["Si", 0.8333, 0.0, 0.4393], ["Si", 0.6667, 0.1667, 0.4393], ["Si", 0.8333, 0.5, 0.4393], ["Si", 0.0, 0.8333, 0.4393], ["Si", 0.0, 0.3333, 0.4393], ["C", 1.0, 0.5, 0.4255], ["C", 0.1667, 0.8333, 0.4255], ["C", 0.0, 0.0, 0.4255], ["C", 0.1667, 0.3333, 0.4255], ["C", 0.3333, 0.6667, 0.4255], ["C", 0.3333, 0.1667, 0.4255], ["C", 0.5, 0.5, 0.4255], ["C", 0.6667, 0.8333, 0.4255], ["C", 0.5, 1.0, 0.4255], ["C", 0.6667, 0.3333, 0.4255], ["C", 0.8333, 0.6667, 0.4255], ["C", 0.8333, 0.1667, 0.4255], ["Si", 1.0, 0.5, 0.3836], ["Si", 0.1667, 0.8333, 0.3836], ["Si", 0.0, 0.0, 0.3836], ["Si", 0.1667, 0.3333, 0.3836], ["Si", 0.3333, 0.6667, 0.3836], ["Si", 0.3333, 0.1667, 0.3836], ["Si", 0.5, 0.5, 0.3836], ["Si", 0.6667, 0.8333, 0.3836], ["Si", 0.5, 1.0, 0.3836], ["Si", 0.6667, 0.3333, 0.3836], ["Si", 0.8333, 0.6667, 0.3836], ["Si", 0.8333, 0.1667, 0.3836], ["C", 0.1667, 0.6667, 0.3696], ["C", 0.3333, 0.0, 0.3696], ["C", 0.1667, 0.1667, 0.3696], ["C", 0.3333, 0.5, 0.3696], ["C", 0.5, 0.8333, 0.3696], ["C", 0.5, 0.3333, 0.3696], ["C", 0.6667, 0.6667, 0.3696], ["C", 0.8333, 0.0, 0.3696], ["C", 0.6667, 0.1667, 0.3696], ["C", 0.8333, 0.5, 0.3696], ["C", 0.0, 0.8333, 0.3696], ["C", 0.0, 0.3333, 0.3696], ["H", 0.1667, 0.6667, 0.346], ["H", 0.3333, 0.0, 0.346], ["H", 0.1667, 0.1667, 0.346], ["H", 0.3333, 0.5, 0.346], ["H", 0.5, 0.8333, 0.346], ["H", 0.5, 0.3333, 0.346], ["H", 0.6667, 0.6667, 0.346], ["H", 0.8333, 0.0, 0.346], ["H", 0.6667, 0.1667, 0.346], ["H", 0.8333, 0.5, 0.346], ["H", 0.0, 0.8333, 0.346], ["H", 0.0, 0.3333, 0.346], ["Si", 0.0018, 0.4972, 0.9999], ["Si", 0.1671, 0.8379, 0.999], ["Si", 0.9986, 0.0044, 0.0012], ["Si", 0.1694, 0.3289, 0.9994], ["Si", 0.3311, 0.6657, 0.9996], ["Si", 0.3368, 0.1669, 0.0015], ["Si", 0.501, 0.4994, 0.002], ["Si", 0.6612, 0.8248, 0.9963], ["Si", 0.4979, 0.0019, 0.9992], ["Si", 0.6681, 0.3398, 0.9997], ["Si", 0.8354, 0.6685, 0.0018], ["Si", 0.8276, 0.1644, 0.9997], ["C", 0.166, 0.6692, 0.0132], ["C", 0.3331, 0.9985, 0.0144], ["C", 0.1681, 0.1653, 0.0146], ["C", 0.333, 0.4996, 0.0138], ["C", 0.4998, 0.8339, 0.0119], ["C", 0.5014, 0.3336, 0.015], ["C", 0.6678, 0.6672, 0.0146], ["C", 0.8271, 0.9965, 0.0127], ["C", 0.6642, 0.1697, 0.0131], ["C", 0.8359, 0.5012, 0.014], ["C", 0.0004, 0.8365, 0.0134], ["C", 0.9992, 0.3281, 0.0135], ["Si", 0.1667, 0.6675, 0.0553], ["Si", 0.3333, 0.9991, 0.0559], ["Si", 0.1669, 0.1668, 0.0561], ["Si", 0.3329, 0.4999, 0.0556], ["Si", 0.5003, 0.8335, 0.0548], ["Si", 0.5005, 0.3333, 0.0563], ["Si", 0.6669, 0.6675, 0.0559], ["Si", 0.8315, 0.9989, 0.0551], ["Si", 0.6661, 0.1675, 0.0554], ["Si", 0.8336, 0.4998, 0.0559], ["Si", 0.0003, 0.8339, 0.0558], ["Si", 0.9998, 0.3321, 0.0554], ["C", 0.1667, 0.5, 0.0695], ["C", 0.3333, 0.8333, 0.0695], ["C", 0.1667, 1.0, 0.0695], ["C", 0.3333, 0.3333, 0.0695], ["C", 0.5, 0.6667, 0.0695], ["C", 0.5, 0.1667, 0.0695], ["C", 0.6667, 0.5, 0.0695], ["C", 0.8333, 0.8333, 0.0695], ["C", 0.6667, 1.0, 0.0695], ["C", 0.8333, 0.3333, 0.0695], ["C", 0.0, 0.6667, 0.0695], ["C", 0.0, 0.1667, 0.0695], ["Si", 0.1667, 0.5, 0.1114], ["Si", 0.3333, 0.8333, 0.1114], ["Si", 0.1667, 1.0, 0.1114], ["Si", 0.3333, 0.3333, 0.1114], ["Si", 0.5, 0.6667, 0.1114], ["Si", 0.5, 0.1667, 0.1114], ["Si", 0.6667, 0.5, 0.1114], ["Si", 0.8333, 0.8333, 0.1114], ["Si", 0.6667, 1.0, 0.1114], ["Si", 0.8333, 0.3333, 0.1114], ["Si", 0.0, 0.6667, 0.1114], ["Si", 0.0, 0.1667, 0.1114], ["C", 0.1667, 0.6667, 0.1254], ["C", 0.3333, 0.0, 0.1254], ["C", 0.1667, 0.1667, 0.1254], ["C", 0.3333, 0.5, 0.1254], ["C", 0.5, 0.8333, 0.1254], ["C", 0.5, 0.3333, 0.1254], ["C", 0.6667, 0.6667, 0.1254], ["C", 0.8333, 0.0, 0.1254], ["C", 0.6667, 0.1667, 0.1254], ["C", 0.8333, 0.5, 0.1254], ["C", 0.0, 0.8333, 0.1254], ["C", 0.0, 0.3333, 0.1254], ["Si", 0.1667, 0.6667, 0.1672], ["Si", 0.3333, 0.0, 0.1672], ["Si", 0.1667, 0.1667, 0.1672], ["Si", 0.3333, 0.5, 0.1672], ["Si", 0.5, 0.8333, 0.1672], ["Si", 0.5, 0.3333, 0.1672], ["Si", 0.6667, 0.6667, 0.1672], ["Si", 0.8333, 0.0, 0.1672], ["Si", 0.6667, 0.1667, 0.1672], ["Si", 0.8333, 0.5, 0.1672], ["Si", 0.0, 0.8333, 0.1672], ["Si", 0.0, 0.3333, 0.1672], ["C", 1.0, 0.5, 0.181], ["C", 0.1667, 0.8333, 0.181], ["C", 0.0, 0.0, 0.181], ["C", 0.1667, 0.3333, 0.181], ["C", 0.3333, 0.6667, 0.181], ["C", 0.3333, 0.1667, 0.181], ["C", 0.5, 0.5, 0.181], ["C", 0.6667, 0.8333, 0.181], ["C", 0.5, 1.0, 0.181], ["C", 0.6667, 0.3333, 0.181], ["C", 0.8333, 0.6667, 0.181], ["C", 0.8333, 0.1667, 0.181], ["Si", 1.0, 0.5, 0.2229], ["Si", 0.1667, 0.8333, 0.2229], ["Si", 0.0, 0.0, 0.2229], ["Si", 0.1667, 0.3333, 0.2229], ["Si", 0.3333, 0.6667, 0.2229], ["Si", 0.3333, 0.1667, 0.2229], ["Si", 0.5, 0.5, 0.2229], ["Si", 0.6667, 0.8333, 0.2229], ["Si", 0.5, 1.0, 0.2229], ["Si", 0.6667, 0.3333, 0.2229], ["Si", 0.8333, 0.6667, 0.2229], ["Si", 0.8333, 0.1667, 0.2229], ["C", 0.1667, 0.6667, 0.2368], ["C", 0.3333, 0.0, 0.2368], ["C", 0.1667, 0.1667, 0.2368], ["C", 0.3333, 0.5, 0.2368], ["C", 0.5, 0.8333, 0.2368], ["C", 0.5, 0.3333, 0.2368], ["C", 0.6667, 0.6667, 0.2368], ["C", 0.8333, 0.0, 0.2368], ["C", 0.6667, 0.1667, 0.2368], ["C", 0.8333, 0.5, 0.2368], ["C", 0.0, 0.8333, 0.2368], ["C", 0.0, 0.3333, 0.2368], ["H", 0.1667, 0.6667, 0.2605], ["H", 0.3333, 0.0, 0.2605], ["H", 0.1667, 0.1667, 0.2605], ["H", 0.3333, 0.5, 0.2605], ["H", 0.5, 0.8333, 0.2605], ["H", 0.5, 0.3333, 0.2605], ["H", 0.6667, 0.6667, 0.2605], ["H", 0.8333, 0.0, 0.2605], ["H", 0.6667, 0.1667, 0.2605], ["H", 0.8333, 0.5, 0.2605], ["H", 0.0, 0.8333, 0.2605], ["H", 0.0, 0.3333, 0.2605], ["O", 0.6675, 0.5752, 0.9185], ["O", 0.2361, 0.8545, 0.8436], ["O", 0.9734, 0.489, 0.6422], ["N", 0.3578, 0.4629, 0.8232], ["N", 0.6331, 0.5739, 0.6939], ["O", 0.4094, 0.1389, 0.8537], ["O", 0.6773, 0.3728, 0.9627], ["O", 0.5358, 0.781, 0.7002], ["O", 0.5259, 0.3798, 0.7413], ["O", 0.7661, 0.2169, 0.8974], ["O", 0.0029, 0.2093, 0.9198], ["Nb", 0.4802, 0.1824, 0.7544], ["O", 0.0224, 0.6131, 0.8539], ["N", 0.5775, 0.0382, 0.8406], ["O", 0.3152, 0.1579, 0.6427], ["Nb", 0.4948, 0.6243, 0.7294], ["Si", 0.0926, 0.1599, 0.9407], ["O", 0.659, 0.7054, 0.7547], ["Nb", 0.1644, 0.4879, 0.9419], ["O", 0.4857, 0.7686, 0.8107], ["O", 0.9985, 0.0182, 0.9646], ["Nb", 0.9602, 0.2322, 0.8752], ["O", 0.8086, 0.3622, 0.6897], ["O", 0.9638, 0.3858, 0.7422], ["Si", 0.0081, 0.0726, 0.6809], ["Nb", 0.607, 0.7275, 0.9152], ["N", 0.8554, 0.0401, 0.8608], ["Nb", 0.1867, 0.7122, 0.8805], ["O", 0.7484, 0.9168, 0.8056], ["Nb", 0.6808, 0.9194, 0.8437], ["Si", 0.6542, 0.6445, 0.6591], ["O", 0.1344, 0.6778, 0.7394], ["Nb", 0.276, 0.0156, 0.6792], ["O", 0.9459, 0.5757, 0.7829], ["O", 0.6792, 0.3396, 0.6408], ["Nb", 0.9871, 0.8437, 0.9302], ["O", 0.3499, 0.1626, 0.9659], ["Si", 0.6708, 0.5172, 0.9507], ["Nb", 0.6628, 0.1012, 0.9313], ["O", 0.1449, 0.2297, 0.6898], ["Nb", 0.6798, 0.434, 0.7129], ["O", 0.8763, 0.0835, 0.6964], ["O", 0.5248, 0.4989, 0.9664], ["Nb", 0.3233, 0.0302, 0.9332], ["O", 0.5061, 0.5008, 0.6419], ["O", 0.3579, 0.8938, 0.6885], ["Nb", 0.3438, 0.588, 0.7953], ["Nb", 0.3266, 0.3475, 0.6732], ["O", 0.179, 0.3283, 0.8742], ["O", 0.7946, 0.1498, 0.9636], ["Nb", 0.8211, 0.1989, 0.7254], ["N", 0.4978, 0.0118, 0.778], ["O", 0.3555, 0.5019, 0.7582], ["O", 0.1774, 0.5948, 0.802], ["O", 0.5236, 0.9973, 0.6419], ["O", 0.3176, 0.6468, 0.9635], ["O", 0.4933, 0.015, 0.9624], ["Nb", 0.3511, 0.4919, 0.8656], ["O", 0.2104, 0.3561, 0.6408], ["N", 0.1585, 0.0533, 0.9221], ["N", 0.4404, 0.7691, 0.7507], ["O", 0.615, 0.9296, 0.9159], ["O", 0.9866, 0.0328, 0.6454], ["O", 0.7999, 0.6589, 0.6429], ["O", 0.8394, 0.8565, 0.9151], ["Nb", 0.3056, 0.8534, 0.7516], ["O", 0.8294, 0.6615, 0.9643], ["N", 0.6497, 0.2234, 0.732], ["O", 0.3172, 0.6629, 0.8643], ["O", 0.1651, 0.8615, 0.9626], ["Nb", 0.6081, 0.9104, 0.7746], ["O", 0.0213, 0.7393, 0.9046], ["O", 0.6431, 0.5348, 0.8022], ["N", 0.3237, 0.0219, 0.7329], ["Nb", 0.4742, 0.8255, 0.6659], ["O", 0.0891, 0.9759, 0.6908], ["Nb", 0.828, 0.6903, 0.7733], ["O", 0.3981, 0.2256, 0.6906], ["O", 0.8321, 0.2062, 0.6431], ["O", 0.9305, 0.7535, 0.8133], ["N", 0.7688, 0.0638, 0.7539], ["O", 0.4162, 0.5867, 0.9119], ["Si", 0.9767, 0.5418, 0.7487], ["O", 0.1212, 0.5403, 0.9046], ["O", 0.1905, 0.8764, 0.6449], ["O", 0.5136, 0.1508, 0.9137], ["Nb", 0.6039, 0.1996, 0.8671], ["O", 0.6459, 0.7949, 0.9607], ["N", 0.0196, 0.4862, 0.9629], ["Si", 0.8258, 0.349, 0.6549], ["O", 0.3322, 0.6742, 0.6428], ["O", 0.2968, 0.8735, 0.908], ["Nb", 0.0713, 0.7019, 0.8174], ["O", 0.9411, 0.3356, 0.8481], ["O", 0.3561, 0.4941, 0.6984], ["Nb", 0.5255, 0.3849, 0.8255], ["O", 0.6139, 0.757, 0.8731], ["N", 0.4363, 0.2048, 0.7985], ["O", 0.49, 0.4362, 0.8675], ["N", 0.6776, 0.3632, 0.8459], ["O", 0.2286, 0.8667, 0.7903], ["N", 0.1795, 0.3171, 0.9616], ["Nb", 0.3981, 0.0186, 0.8184], ["N", 0.8351, 0.563, 0.736], ["O", 0.9539, 0.8512, 0.7583], ["N", 0.637, 0.7922, 0.6464]]}, "structure_after_r2scan": {"lattice_angstrom": [[9.228, 5.328, 0.0], [-9.228, 5.328, 0.0], [0.0, 0.0, 45.185]], "sites_fractional": [["Si", 0.9983, 0.5018, 0.6057], ["Si", 0.1692, 0.8409, 0.6081], ["Si", 0.9963, 0.0064, 0.6094], ["Si", 0.1726, 0.3371, 0.6061], ["Si", 0.3311, 0.668, 0.6061], ["Si", 0.3283, 0.1633, 0.6059], ["Si", 0.4992, 0.5002, 0.6052], ["Si", 0.6612, 0.8275, 0.6083], ["Si", 0.5036, 0.0013, 0.606], ["Si", 0.6655, 0.335, 0.6048], ["Si", 0.83, 0.6675, 0.6061], ["Si", 0.8331, 0.1725, 0.607], ["C", 0.165, 0.6702, 0.5938], ["C", 0.3357, 0.0013, 0.5926], ["C", 0.1632, 0.166, 0.5926], ["C", 0.3352, 0.5045, 0.592], ["C", 0.4991, 0.8328, 0.5925], ["C", 0.4966, 0.332, 0.5928], ["C", 0.665, 0.6666, 0.5917], ["C", 0.8285, 0.0006, 0.5949], ["C", 0.6668, 0.1686, 0.5919], ["C", 0.8327, 0.503, 0.5917], ["C", 0.9994, 0.8381, 0.595], ["C", 0.0031, 0.3357, 0.5928], ["Si", 0.1663, 0.6675, 0.5512], ["Si", 0.3338, 0.0, 0.5509], ["Si", 0.1652, 0.1658, 0.551], ["Si", 0.3339, 0.5012, 0.5505], ["Si", 0.5002, 0.8329, 0.5509], ["Si", 0.4993, 0.3328, 0.5507], ["Si", 0.6661, 0.6668, 0.5505], ["Si", 0.8322, 0.9999, 0.5518], ["Si", 0.6666, 0.1666, 0.5505], ["Si", 0.8332, 0.5007, 0.5504], ["Si", 0.0001, 0.8347, 0.5518], ["Si", 0.0007, 0.3334, 0.551], ["C", 0.1667, 0.5, 0.537], ["C", 0.3333, 0.8333, 0.537], ["C", 0.1667, 1.0, 0.537], ["C", 0.3333, 0.3333, 0.537], ["C", 0.5, 0.6667, 0.537], ["C", 0.5, 0.1667, 0.537], ["C", 0.6667, 0.5, 0.537], ["C", 0.8333, 0.8333, 0.537], ["C", 0.6667, 1.0, 0.537], ["C", 0.8333, 0.3333, 0.537], ["C", 0.0, 0.6667, 0.537], ["C", 0.0, 0.1667, 0.537], ["Si", 0.1667, 0.5, 0.495], ["Si", 0.3333, 0.8333, 0.495], ["Si", 0.1667, 1.0, 0.495], ["Si", 0.3333, 0.3333, 0.495], ["Si", 0.5, 0.6667, 0.495], ["Si", 0.5, 0.1667, 0.495], ["Si", 0.6667, 0.5, 0.495], ["Si", 0.8333, 0.8333, 0.495], ["Si", 0.6667, 1.0, 0.495], ["Si", 0.8333, 0.3333, 0.495], ["Si", 0.0, 0.6667, 0.495], ["Si", 0.0, 0.1667, 0.495], ["C", 0.1667, 0.6667, 0.4811], ["C", 0.3333, 0.0, 0.4811], ["C", 0.1667, 0.1667, 0.4811], ["C", 0.3333, 0.5, 0.4811], ["C", 0.5, 0.8333, 0.4811], ["C", 0.5, 0.3333, 0.4811], ["C", 0.6667, 0.6667, 0.4811], ["C", 0.8333, 0.0, 0.4811], ["C", 0.6667, 0.1667, 0.4811], ["C", 0.8333, 0.5, 0.4811], ["C", 0.0, 0.8333, 0.4811], ["C", 0.0, 0.3333, 0.4811], ["Si", 0.1667, 0.6667, 0.4393], ["Si", 0.3333, 0.0, 0.4393], ["Si", 0.1667, 0.1667, 0.4393], ["Si", 0.3333, 0.5, 0.4393], ["Si", 0.5, 0.8333, 0.4393], ["Si", 0.5, 0.3333, 0.4393], ["Si", 0.6667, 0.6667, 0.4393], ["Si", 0.8333, 0.0, 0.4393], ["Si", 0.6667, 0.1667, 0.4393], ["Si", 0.8333, 0.5, 0.4393], ["Si", 0.0, 0.8333, 0.4393], ["Si", 0.0, 0.3333, 0.4393], ["C", 1.0, 0.5, 0.4255], ["C", 0.1667, 0.8333, 0.4255], ["C", 0.0, 0.0, 0.4255], ["C", 0.1667, 0.3333, 0.4255], ["C", 0.3333, 0.6667, 0.4255], ["C", 0.3333, 0.1667, 0.4255], ["C", 0.5, 0.5, 0.4255], ["C", 0.6667, 0.8333, 0.4255], ["C", 0.5, 1.0, 0.4255], ["C", 0.6667, 0.3333, 0.4255], ["C", 0.8333, 0.6667, 0.4255], ["C", 0.8333, 0.1667, 0.4255], ["Si", 1.0, 0.5, 0.3836], ["Si", 0.1667, 0.8333, 0.3836], ["Si", 0.0, 0.0, 0.3836], ["Si", 0.1667, 0.3333, 0.3836], ["Si", 0.3333, 0.6667, 0.3836], ["Si", 0.3333, 0.1667, 0.3836], ["Si", 0.5, 0.5, 0.3836], ["Si", 0.6667, 0.8333, 0.3836], ["Si", 0.5, 1.0, 0.3836], ["Si", 0.6667, 0.3333, 0.3836], ["Si", 0.8333, 0.6667, 0.3836], ["Si", 0.8333, 0.1667, 0.3836], ["C", 0.1667, 0.6667, 0.3696], ["C", 0.3333, 0.0, 0.3696], ["C", 0.1667, 0.1667, 0.3696], ["C", 0.3333, 0.5, 0.3696], ["C", 0.5, 0.8333, 0.3696], ["C", 0.5, 0.3333, 0.3696], ["C", 0.6667, 0.6667, 0.3696], ["C", 0.8333, 0.0, 0.3696], ["C", 0.6667, 0.1667, 0.3696], ["C", 0.8333, 0.5, 0.3696], ["C", 0.0, 0.8333, 0.3696], ["C", 0.0, 0.3333, 0.3696], ["H", 0.1667, 0.6667, 0.346], ["H", 0.3333, 0.0, 0.346], ["H", 0.1667, 0.1667, 0.346], ["H", 0.3333, 0.5, 0.346], ["H", 0.5, 0.8333, 0.346], ["H", 0.5, 0.3333, 0.346], ["H", 0.6667, 0.6667, 0.346], ["H", 0.8333, 0.0, 0.346], ["H", 0.6667, 0.1667, 0.346], ["H", 0.8333, 0.5, 0.346], ["H", 0.0, 0.8333, 0.346], ["H", 0.0, 0.3333, 0.346], ["Si", 0.0025, 0.496, 0.9997], ["Si", 0.1671, 0.8355, 0.9992], ["Si", 0.9995, 0.0026, 0.0009], ["Si", 0.1692, 0.3265, 0.9995], ["Si", 0.332, 0.6637, 0.9995], ["Si", 0.3373, 0.1651, 0.0015], ["Si", 0.5024, 0.4979, 0.0016], ["Si", 0.6629, 0.8245, 0.997], ["Si", 0.4983, 0.9988, 0.9995], ["Si", 0.6685, 0.3375, 1.0], ["Si", 0.8359, 0.6663, 0.0018], ["Si", 0.8286, 0.1633, 0.9992], ["C", 0.1669, 0.6676, 0.0131], ["C", 0.3335, 0.9967, 0.0144], ["C", 0.1685, 0.1635, 0.0147], ["C", 0.3338, 0.4979, 0.0135], ["C", 0.5004, 0.8316, 0.0122], ["C", 0.5015, 0.3323, 0.015], ["C", 0.6685, 0.666, 0.0145], ["C", 0.8287, 0.996, 0.0125], ["C", 0.6651, 0.1677, 0.013], ["C", 0.8367, 0.4996, 0.0142], ["C", 0.0005, 0.8348, 0.0134], ["C", 0.9994, 0.3271, 0.0133], ["Si", 0.1668, 0.6672, 0.0552], ["Si", 0.3333, 0.9988, 0.0558], ["Si", 0.1669, 0.1664, 0.056], ["Si", 0.3332, 0.4994, 0.0555], ["Si", 0.5002, 0.8329, 0.0549], ["Si", 0.5005, 0.333, 0.0562], ["Si", 0.667, 0.6672, 0.0559], ["Si", 0.8318, 0.9988, 0.0551], ["Si", 0.6662, 0.1672, 0.0553], ["Si", 0.8339, 0.4995, 0.0558], ["Si", 0.0001, 0.8336, 0.0557], ["Si", 0.9996, 0.3317, 0.0553], ["C", 0.1667, 0.5, 0.0695], ["C", 0.3333, 0.8333, 0.0695], ["C", 0.1667, 1.0, 0.0695], ["C", 0.3333, 0.3333, 0.0695], ["C", 0.5, 0.6667, 0.0695], ["C", 0.5, 0.1667, 0.0695], ["C", 0.6667, 0.5, 0.0695], ["C", 0.8333, 0.8333, 0.0695], ["C", 0.6667, 1.0, 0.0695], ["C", 0.8333, 0.3333, 0.0695], ["C", 0.0, 0.6667, 0.0695], ["C", 0.0, 0.1667, 0.0695], ["Si", 0.1667, 0.5, 0.1114], ["Si", 0.3333, 0.8333, 0.1114], ["Si", 0.1667, 1.0, 0.1114], ["Si", 0.3333, 0.3333, 0.1114], ["Si", 0.5, 0.6667, 0.1114], ["Si", 0.5, 0.1667, 0.1114], ["Si", 0.6667, 0.5, 0.1114], ["Si", 0.8333, 0.8333, 0.1114], ["Si", 0.6667, 1.0, 0.1114], ["Si", 0.8333, 0.3333, 0.1114], ["Si", 0.0, 0.6667, 0.1114], ["Si", 0.0, 0.1667, 0.1114], ["C", 0.1667, 0.6667, 0.1254], ["C", 0.3333, 0.0, 0.1254], ["C", 0.1667, 0.1667, 0.1254], ["C", 0.3333, 0.5, 0.1254], ["C", 0.5, 0.8333, 0.1254], ["C", 0.5, 0.3333, 0.1254], ["C", 0.6667, 0.6667, 0.1254], ["C", 0.8333, 0.0, 0.1254], ["C", 0.6667, 0.1667, 0.1254], ["C", 0.8333, 0.5, 0.1254], ["C", 0.0, 0.8333, 0.1254], ["C", 0.0, 0.3333, 0.1254], ["Si", 0.1667, 0.6667, 0.1672], ["Si", 0.3333, 0.0, 0.1672], ["Si", 0.1667, 0.1667, 0.1672], ["Si", 0.3333, 0.5, 0.1672], ["Si", 0.5, 0.8333, 0.1672], ["Si", 0.5, 0.3333, 0.1672], ["Si", 0.6667, 0.6667, 0.1672], ["Si", 0.8333, 0.0, 0.1672], ["Si", 0.6667, 0.1667, 0.1672], ["Si", 0.8333, 0.5, 0.1672], ["Si", 0.0, 0.8333, 0.1672], ["Si", 0.0, 0.3333, 0.1672], ["C", 1.0, 0.5, 0.181], ["C", 0.1667, 0.8333, 0.181], ["C", 0.0, 0.0, 0.181], ["C", 0.1667, 0.3333, 0.181], ["C", 0.3333, 0.6667, 0.181], ["C", 0.3333, 0.1667, 0.181], ["C", 0.5, 0.5, 0.181], ["C", 0.6667, 0.8333, 0.181], ["C", 0.5, 1.0, 0.181], ["C", 0.6667, 0.3333, 0.181], ["C", 0.8333, 0.6667, 0.181], ["C", 0.8333, 0.1667, 0.181], ["Si", 1.0, 0.5, 0.2229], ["Si", 0.1667, 0.8333, 0.2229], ["Si", 0.0, 0.0, 0.2229], ["Si", 0.1667, 0.3333, 0.2229], ["Si", 0.3333, 0.6667, 0.2229], ["Si", 0.3333, 0.1667, 0.2229], ["Si", 0.5, 0.5, 0.2229], ["Si", 0.6667, 0.8333, 0.2229], ["Si", 0.5, 1.0, 0.2229], ["Si", 0.6667, 0.3333, 0.2229], ["Si", 0.8333, 0.6667, 0.2229], ["Si", 0.8333, 0.1667, 0.2229], ["C", 0.1667, 0.6667, 0.2368], ["C", 0.3333, 0.0, 0.2368], ["C", 0.1667, 0.1667, 0.2368], ["C", 0.3333, 0.5, 0.2368], ["C", 0.5, 0.8333, 0.2368], ["C", 0.5, 0.3333, 0.2368], ["C", 0.6667, 0.6667, 0.2368], ["C", 0.8333, 0.0, 0.2368], ["C", 0.6667, 0.1667, 0.2368], ["C", 0.8333, 0.5, 0.2368], ["C", 0.0, 0.8333, 0.2368], ["C", 0.0, 0.3333, 0.2368], ["H", 0.1667, 0.6667, 0.2605], ["H", 0.3333, 0.0, 0.2605], ["H", 0.1667, 0.1667, 0.2605], ["H", 0.3333, 0.5, 0.2605], ["H", 0.5, 0.8333, 0.2605], ["H", 0.5, 0.3333, 0.2605], ["H", 0.6667, 0.6667, 0.2605], ["H", 0.8333, 0.0, 0.2605], ["H", 0.6667, 0.1667, 0.2605], ["H", 0.8333, 0.5, 0.2605], ["H", 0.0, 0.8333, 0.2605], ["H", 0.0, 0.3333, 0.2605], ["O", 0.675, 0.57, 0.9183], ["O", 0.262, 0.854, 0.8439], ["O", 0.976, 0.4878, 0.6417], ["N", 0.4346, 0.5211, 0.8246], ["N", 0.6583, 0.5833, 0.6938], ["O", 0.4881, 0.1069, 0.8563], ["O", 0.6796, 0.3691, 0.9629], ["O", 0.5188, 0.7608, 0.7009], ["O", 0.5511, 0.3897, 0.7404], ["O", 0.7877, 0.2168, 0.8976], ["O", 0.02, 0.2009, 0.9168], ["Nb", 0.5035, 0.1967, 0.758], ["O", 0.0503, 0.6066, 0.8531], ["N", 0.6567, 0.047, 0.8295], ["O", 0.3144, 0.1547, 0.642], ["Nb", 0.5193, 0.6204, 0.7311], ["Si", 0.1029, 0.1544, 0.9407], ["O", 0.6913, 0.6903, 0.7512], ["Nb", 0.1663, 0.4862, 0.9423], ["O", 0.4668, 0.8084, 0.8137], ["O", 0.0023, 0.0165, 0.9643], ["Nb", 0.9881, 0.2281, 0.8746], ["O", 0.8197, 0.3645, 0.6895], ["O", 0.9928, 0.3945, 0.7405], ["Si", 0.0042, 0.0625, 0.6814], ["Nb", 0.6247, 0.7327, 0.9175], ["N", 0.9038, 0.0409, 0.8595], ["Nb", 0.2086, 0.7117, 0.8807], ["O", 0.7442, 0.8544, 0.8064], ["Nb", 0.7219, 0.9117, 0.8441], ["Si", 0.6589, 0.6442, 0.6592], ["O", 0.174, 0.6865, 0.7391], ["Nb", 0.2718, 0.0051, 0.677], ["O", 0.9812, 0.585, 0.7814], ["O", 0.6832, 0.3392, 0.641], ["Nb", 0.0004, 0.8393, 0.9301], ["O", 0.3503, 0.1609, 0.966], ["Si", 0.6749, 0.5128, 0.9506], ["Nb", 0.6672, 0.1026, 0.9306], ["O", 0.1382, 0.2224, 0.6901], ["Nb", 0.7089, 0.4471, 0.7131], ["O", 0.8715, 0.0685, 0.6975], ["O", 0.5297, 0.4985, 0.9659], ["Nb", 0.3372, 0.0295, 0.934], ["O", 0.5104, 0.5001, 0.6425], ["O", 0.3622, 0.9007, 0.6914], ["Nb", 0.3769, 0.6153, 0.7953], ["Nb", 0.3211, 0.3326, 0.6735], ["O", 0.1914, 0.3421, 0.8662], ["O", 0.7999, 0.1497, 0.9628], ["Nb", 0.8396, 0.2046, 0.7274], ["N", 0.524, 0.0278, 0.7759], ["O", 0.3795, 0.5064, 0.7603], ["O", 0.1949, 0.5752, 0.8033], ["O", 0.5165, 0.9923, 0.6422], ["O", 0.3211, 0.6445, 0.9633], ["O", 0.4942, 0.0057, 0.9628], ["Nb", 0.3841, 0.4985, 0.8668], ["O", 0.2109, 0.3533, 0.6411], ["N", 0.167, 0.0491, 0.9218], ["N", 0.4882, 0.7756, 0.7568], ["O", 0.6207, 0.9292, 0.9154], ["O", 0.9868, 0.0274, 0.6455], ["O", 0.8036, 0.6623, 0.6421], ["O", 0.845, 0.8492, 0.9163], ["Nb", 0.3418, 0.8732, 0.7516], ["O", 0.8313, 0.6571, 0.9644], ["N", 0.6747, 0.2312, 0.7339], ["O", 0.3448, 0.674, 0.8664], ["O", 0.1643, 0.8548, 0.9626], ["Nb", 0.6422, 0.9336, 0.7803], ["O", 0.0301, 0.7367, 0.9037], ["O", 0.678, 0.5325, 0.7982], ["N", 0.339, 0.0398, 0.7398], ["Nb", 0.4759, 0.8217, 0.6665], ["O", 0.0883, 0.968, 0.6909], ["Nb", 0.8593, 0.6956, 0.7729], ["O", 0.3862, 0.206, 0.6908], ["O", 0.8334, 0.2039, 0.643], ["O", 0.9599, 0.7527, 0.8141], ["N", 0.7996, 0.0801, 0.7584], ["O", 0.4352, 0.5834, 0.9105], ["Si", 0.0136, 0.5535, 0.7472], ["O", 0.1328, 0.5328, 0.9038], ["O", 0.1887, 0.8682, 0.644], ["O", 0.523, 0.1535, 0.9173], ["Nb", 0.7021, 0.2328, 0.8579], ["O", 0.6486, 0.7945, 0.9611], ["N", 0.021, 0.4857, 0.9625], ["Si", 0.8302, 0.3479, 0.6548], ["O", 0.3311, 0.6758, 0.6432], ["O", 0.3059, 0.8702, 0.9097], ["Nb", 0.0991, 0.7018, 0.8169], ["O", 0.9061, 0.2949, 0.8472], ["O", 0.3775, 0.4774, 0.7], ["Nb", 0.5551, 0.3993, 0.8242], ["O", 0.6343, 0.759, 0.8741], ["N", 0.4701, 0.2123, 0.8025], ["O", 0.4827, 0.4003, 0.868], ["N", 0.7112, 0.3975, 0.847], ["O", 0.2572, 0.8581, 0.7901], ["N", 0.1769, 0.3135, 0.9613], ["Nb", 0.4436, 0.9996, 0.8207], ["N", 0.8718, 0.5756, 0.7348], ["O", 0.9789, 0.8655, 0.7606], ["N", 0.6348, 0.7903, 0.6467]]}, "definitions": "The barrier for holes is the channel's valence edge less the insulator's, and that for electrons is the insulator's conduction edge less the channel's. By our own rule, the glass's valence edge passes over one filled level for every 20 anions, which in oxides usually puts it 0.2 to 0.7 eV under the highest, and with nitrogen can put it further. Its conduction edge passes over up to as many empty levels that are spread over fewer than ten atoms.", "run_times": ["r²SCAN and HSE06 on the channel's crystal (8 atoms): 8 s on 16 vCPUs (Intel Xeon).", "melt, quench and vibrations of the glass with PET-MAD, 6 runs (108 atoms): 2,073 to 2,268 s each on 4 vCPUs (AMD EPYC).", "r²SCAN relaxation of the glass in the DFT code, 6 runs (108 atoms): 486 to 886 s each on 16 vCPUs (AMD EPYC, Intel Xeon).", "levels of the glass in the DFT code, once with HSE06 and twice with dielectric-dependent PBE0, 6 runs (108 atoms): 306 to 888 s each on 16 vCPUs (AMD EPYC, Intel Xeon).", "melt and quench of the insulator on the channel with PET-MAD, 10 runs (274 atoms): 1,132 to 3,051 s each on 16 vCPUs (AMD EPYC).", "r²SCAN relaxation of the stack in the DFT code, 10 runs (370 atoms): 213 to 653 s each on 16 vCPUs (AMD EPYC, Intel Xeon)."]}